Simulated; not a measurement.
{"formula": "La2YScBi4", "space_group": "P2/m", "property": "relaxed structure and formation energy", "method": {"name": "r²SCAN+rVV10", "program": "our DFT code"}, "notes": ["A learned potential took the relaxation's first steps, and DFT finished it. No distortion of lower symmetry was looked for, except any that an order of spins or orbitals brings, so the crystal may be unstable against one.", "The values with spin–orbit coupling rest on a further run, with no atom moved. All the others leave it out. In our tests on six compounds, our DFT code and VASP differed by 0.01 eV per atom on average in the coupling's effect on the formation energy.", "The hull is built from a list of measured and predicted phases of these elements, in the same method. Most of those were relaxed by a learned potential and then loosely by DFT, which in a few left the potential's cell as it was.", "In our tests the cohesive energies of 22 transition metals missed by 0.4 eV per atom on average, and a compound carries its elements' errors in proportion.", "Without spin–orbit coupling, which lowers free atoms of Tl, Pb, Bi and Po, the cohesive energy is too high.", "The states at the Fermi level are averaged over about 0.1 eV.", "A label such as La1 counts that element's sites, in the structure's order.", "Our list of phases has no other structure of this formula, so none was compared."], "structure": {"cell": {"a": 7.799, "b": 4.526, "c": 7.838, "beta": 109.6}, "sites": [["La", "1a", 0, 0, 0], ["La", "1f", 0, 0.5, 0.5], ["Y", "1e", 0.5, 0.5, 0], ["Sc", "1g", 0.5, 0, 0.5], ["Bi", "2m", 0.2676, 0, 0.7496], ["Bi", "2n", 0.2724, 0.5, 0.2637]], "relaxed_in": "r²SCAN+rVV10", "before_relaxation": {"source": "a calculated one from the Alexandria database", "space_group": "P2/m", "cell": {"a": 7.833, "b": 4.56, "c": 7.89, "beta": 109.64}, "sites": [["La", "1a", 0, 0, 0], ["La", "1f", 0, 0.5, 0.5], ["Y", "1e", 0.5, 0.5, 0], ["Sc", "1g", 0.5, 0, 0.5], ["Bi", "2m", 0.2672, 0, 0.7493], ["Bi", "2n", 0.2721, 0.5, 0.2639]]}}, "values": {"formation_energy_eV_per_atom": -1.129, "energy_above_hull_meV_per_atom": 25, "cohesive_energy_eV_per_atom": 4.53, "band_gap_eV": 0.0, "states_at_fermi_level_per_eV_per_atom": 0.12, "unenhanced_sommerfeld_coefficient_mJ_per_K2_per_mol_of_atoms": 0.27, "density_g_per_cm3": 7.95, "volume_Å3_per_atom": 32.58, "magnetic_order": "none", "formation_energy_with_spin_orbit_eV_per_atom": -1.115, "band_gap_with_spin_orbit_eV": 0.0, "states_at_fermi_level_with_spin_orbit_per_eV_per_atom": 0.16, "dimensions_of_bonding": 3, "is_polar": false, "nearest_neighbours_Å": {"Sc–Bi": 3.08, "Y–Bi": 3.14, "La–Bi": 3.25}, "neighbours": {"La1": "6 Bi at 3.31 Å [octahedron, angles 86 to 94°]", "La2": "6 Bi at 3.25 Å [octahedron, angles 86 to 94°]", "Y": "6 Bi at 3.14 Å [octahedron, angles 86 to 94°]", "Sc": "6 Bi at 3.08 Å [octahedron, angles 85 to 95°]", "Bi1": "1 Sc at 3.08 Å, 2 Y at 3.14 Å and 3 La (2 at 3.25 and 1 at 3.31 Å)", "Bi2": "2 Sc at 3.08 Å, 1 Y at 3.14 Å and 3 La (1 at 3.25 and 2 at 3.31 Å)"}, "lowest_mixture_of_other_formulas": [{"formula": "LaBi", "space_group": "Fm-3m", "share_of_atoms": 0.5, "formation_energy_eV_per_atom": -1.305, "structure_is_from": "the Materials Project"}, {"formula": "ScBi", "space_group": "P6_3/mmc", "share_of_atoms": 0.25, "formation_energy_eV_per_atom": -0.864, "structure_is_from": "our own calculations"}, {"formula": "YBi", "space_group": "Fm-3m", "share_of_atoms": 0.25, "formation_energy_eV_per_atom": -1.141, "structure_is_from": "the Materials Project"}], "energy_above_that_mixture_meV_per_atom": 25}, "notes_on_the_results": {"notes": ["The formation energy is relative to double hcp La, hcp Y (ferromagnetic in r²SCAN+rVV10, unlike the real metal; the moments lower that metal by about 40 meV per Y atom), hcp Sc (ferromagnetic in r²SCAN+rVV10, unlike the real metal; the moments lower that metal by about 40 meV per Sc atom) and rhombohedral Bi.", "No lower state came from starting with parallel spins.", "It has no gap, as the valence and conduction bands overlap, by at least 0.59 eV.", "With spin–orbit coupling it has no gap, as the valence and conduction bands overlap by at least 1.07 eV. Without it there is none, as they overlap by at least 0.59 eV. The two overlaps come from different k-points, so a change in them needn't all be the coupling's."], "on_the_method": {"known_error": "On compounds with a large volume per atom in our tests, it missed measured formation enthalpies by 0.06 eV per atom and volumes by 1.7% on average. Its competing phases and elements may have used any of our builds. Put on one zero, their energies agreed within 0.13 meV per atom in nine of ten, but about one magnetic run in fifty ended in another state."}}, "run_times": {"relaxation_and_ground_state": ["The learned potential PET-MAD, first guess at the structure, which DFT may not use (8 atoms): 12 s on 4 vCPUs (AMD EPYC).", "Our DFT code, r²SCAN+rVV10 single point, 2 runs (8 atoms): 17 s (36 k-points, spin-polarised) and 17 s (120 k-points, light settings) on 4 vCPUs (AMD EPYC).", "Our DFT code, r²SCAN+rVV10 single point, 3 runs (8 atoms): from 10 s (120 k-points, spin-polarised, light settings) to 12 s (336 k-points) on 16 vCPUs (AMD EPYC), summing to 33 s.", "Our DFT code, r²SCAN+rVV10 relaxation (8 atoms, 144 k-points, 5 steps): 14 s on 16 vCPUs (AMD EPYC).", "Our DFT code, r²SCAN+rVV10 single point with band energies, 3 runs (8 atoms, 168 k-points): from 7 s (bands at 17 k-points) to 14 s (bands at 265 k-points) on 16 vCPUs (AMD EPYC), summing to 29 s.", "Our DFT code, r²SCAN+rVV10 single point with density of states (8 atoms, 80 k-points, 640-point k-mesh for the density of states): 9 s on 16 vCPUs (AMD EPYC).", "Our DFT code, r²SCAN+rVV10+SOC single point with density of states (8 atoms, 80 k-points, 640-point k-mesh for the density of states): 43 s on 16 vCPUs (AMD EPYC).", "Our DFT code, r²SCAN+rVV10+SOC single point with band energies (8 atoms, 80 k-points, bands at 13 k-points): 18 s on 16 vCPUs (AMD EPYC).", "Together these used 42 vCPU-minutes."]}}